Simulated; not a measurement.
{"material": "amorphous SiO₂/largely crystalline HfO₂ with an oxide layer of 50% Ba and 50% Rb", "family": "dipole layers between amorphous silica and largely crystalline hafnia", "design": {"dopant": "Ba", "codopant": "Rb", "share": 50}, "added_cations_1e14_per_cm2": {"Ba": 3.63, "Rb": 3.63}, "method": "Learned potentials made this structure. NEP89 quenched the two films, and PET-MAD relaxed them, and then, with every mass set to 25 u, melted the middle of the stack at 5000 K, held it at 3200 K for 4.5 ps, cooled it to 1400 K in 9 ps and then to 100 K, and relaxed it. r²SCAN at 500 eV (PAW, Γ point, dipole correction) then relaxed it for up to 12 steps, towards 0.12 eV/Å. Atoms tagged 0 stayed where the potentials put them, and those tagged 2 moved as one body. The undoped stacks' and crystalline oxides' values were calculated beforehand in the DFT code, with the same PAW files. A threshold shift is the vacuum step of a blank, which is the same stack with a layer of HfO₂, less this stack's.", "check_against_measurements": "This method missed its check: for six elements, differences between mean shifts were 0.32 V off, where 0.25 was allowed and predicting no change gives 0.44. That supports a large change's direction, and not its size. The other quantities are unchecked. No measured shift was compared for Ba. No measured shift was compared for Rb.", "limits": "There is no silicon channel, gate metal or fixed charge, and the layer was put at the interface by hand. The potentials have no explicit long-range electrostatics. PET-MAD's energies favour large dipoles more than r²SCAN's do, so it probably exaggerates differences between layers. The slab's free faces can set its gap. The melt's height is fixed by an assumed volume for each oxide, which the added thickness mostly repeats.", "note": "This is one small glass. Its step scatters from glass to glass by 0.6 to 1.2 V, depending on the layer, so only the mean of many is a prediction. A state's shares are as the DFT code divides it among the atoms, and another division would give other shares.", "zero_of_the_shifts": "The blank only adds HfO₂ to HfO₂, which should shift nothing, yet its vacuum step lies 0.26 ± 0.05 V from that of the stack with no layer, for an unknown cause. So the zero of these shifts is unsure by about that much, and those from the blank were mostly more negative than the measured ones.", "threshold_shift_of_all_cells_V": {"mean": -1.64, "standard_error": 0.106, "cells": 126, "mean_from_the_stack_with_no_layer": -1.378}, "r2SCAN": {"vacuum_step_hafnia_less_silica_eV": -0.668, "slab_gap_eV": 3.831, "highest_filled_state_shares": {"O": 0.91, "Si": 0.0, "Hf": 0.02, "Rb": 0.01, "Ba": 0.06}, "lowest_empty_state_shares": {"O": 0.52, "Si": 0.03, "Hf": 0.12, "Rb": 0.16, "Ba": 0.17}, "threshold_shift_V": -0.891, "largest_force_left_eV_per_angstrom": 0.094, "dopants": {"Ba": {"effective_coordination_number": 5.2, "oxygen_bond_angstrom": 2.648, "share_of_its_oxygens_on_Si": 0.24, "share_of_its_oxygens_on_Hf": 0.76}, "Rb": {"effective_coordination_number": 4.4, "oxygen_bond_angstrom": 2.897, "share_of_its_oxygens_on_Si": 0.53, "share_of_its_oxygens_on_Hf": 0.47}}, "Si_O_Si_bridges": 46, "oxygens_on_one_Si": 4, "O_O_bonds": 0}, "structure_from_the_learned_potentials": {"cell_angstrom": [10.5, 10.5, 30.0], "elements": "O O Si O O O O Si Si O O Si O O O Si O O Si Si Si O O Si O O O Si O O Si Si O O O O O Si Si O O O Si Si O O Si O O Si O O O O O O O O O Si O Si Si O O O O Si Si O O Si O Hf O Hf O Hf Hf O O Hf Hf O O O O Hf O O O O O O O Hf O Hf O Hf O Hf O O Hf O O Hf O O O Hf O Hf O O O O O Hf O O O Hf O O O O Hf Hf O Hf Hf Hf O O O Hf O O O O O Hf O O O O Rb Rb O O Ba Rb Ba Ba Rb Ba", "tags": "01110100010100111001001000001100110001001010111011101010000110101111011111221112112122221122211211111212211122222222111112111212122112122221122211111111111111", "positions_angstrom": [[2.293, 9.936, 7.386], [7.806, 0.678, 10.242], [5.387, 8.276, 11.967], [2.733, 5.378, 10.958], [10.026, 10.475, 7.591], [8.22, 7.076, 12.968], [7.614, 9.796, 6.282], [3.198, 8.731, 6.792], [0.568, 2.601, 8.859], [3.465, 1.265, 12.582], [9.346, 1.275, 5.494], [2.97, 10.238, 13.024], [1.461, 1.271, 8.867], [9.196, 4.045, 5.626], [5.493, 2.864, 12.244], [6.356, 6.427, 9.948], [6.926, 8.966, 11.877], [6.15, 9.936, 8.438], [1.002, 10.329, 8.286], [6.636, 3.972, 11.875], [3.392, 6.002, 7.668], [3.493, 7.612, 7.945], [6.884, 4.794, 13.275], [0.441, 7.893, 5.992], [5.853, 1.203, 6.476], [0.282, 7.858, 7.633], [1.754, 5.787, 7.735], [6.083, 5.442, 6.934], [7.838, 7.061, 10.302], [5.173, 0.6, 10.756], [0.398, 6.431, 8.444], [9.341, 2.633, 6.415], [6.144, 5.04, 10.764], [3.648, 2.859, 10.465], [2.081, 8.043, 5.72], [0.166, 2.857, 7.317], [4.703, 9.292, 6.31], [2.959, 4.194, 9.886], [6.062, 10.117, 6.822], [10.09, 9.16, 5.41], [0.656, 5.491, 12.648], [6.029, 2.026, 8.937], [1.324, 6.143, 11.404], [9.2, 10.286, 6.186], [0.885, 9.451, 9.677], [1.465, 3.778, 9.45], [0.814, 9.008, 11.218], [9.614, 5.577, 7.848], [9.456, 1.267, 12.227], [4.448, 1.884, 11.455], [9.784, 2.406, 9.804], [6.267, 6.156, 8.377], [5.559, 7.149, 13.145], [4.55, 5.86, 6.467], [1.501, 10.082, 12.255], [10.116, 6.56, 5.48], [7.469, 5.895, 6.16], [5.995, 3.833, 6.938], [8.076, 2.392, 7.395], [6.33, 0.588, 9.605], [4.167, 9.215, 12.447], [9.087, 5.544, 6.271], [8.769, 1.839, 10.933], [3.85, 4.76, 8.638], [9.678, 8.717, 11.545], [1.713, 7.724, 11.588], [5.257, 7.504, 10.534], [8.242, 7.952, 11.588], [6.465, 2.39, 7.42], [7.901, 3.179, 11.333], [0.383, 6.348, 10.024], [6.907, 6.388, 13.715], [6.324, 4.61, 20.874], [8.282, 0.562, 20.37], [4.687, 0.517, 22.58], [8.179, 1.779, 24.159], [4.303, 2.208, 19.423], [1.17, 6.071, 20.369], [2.859, 3.552, 18.827], [6.425, 2.93, 24.588], [4.677, 4.697, 18.798], [6.39, 8.448, 19.294], [9.925, 4.365, 23.057], [9.963, 4.605, 20.995], [4.686, 5.767, 22.575], [9.932, 0.489, 24.533], [1.176, 0.522, 22.576], [4.681, 7.027, 24.156], [1.394, 2.121, 19.27], [6.409, 7.132, 20.812], [9.935, 8.18, 24.586], [8.182, 8.495, 22.773], [4.684, 8.494, 22.768], [6.47, 9.806, 20.942], [7.721, 9.906, 18.708], [4.68, 1.779, 24.159], [6.613, 1.796, 20.389], [4.645, 5.972, 20.456], [8.964, 1.659, 18.766], [6.218, 3.354, 19.154], [6.78, 2.842, 17.338], [1.177, 1.78, 24.158], [0.995, 4.631, 18.874], [1.176, 3.246, 22.766], [1.178, 7.03, 24.153], [2.938, 7.264, 20.878], [8.234, 4.317, 19.109], [10.047, 3.233, 19.529], [6.436, 0.489, 24.531], [4.679, 3.241, 22.764], [2.929, 5.737, 24.518], [9.932, 9.617, 23.06], [8.175, 5.773, 22.576], [2.928, 4.36, 23.054], [8.177, 3.246, 22.768], [1.171, 5.77, 22.573], [4.718, 9.836, 18.932], [1.518, 9.935, 18.789], [4.639, 7.371, 18.846], [8.304, 1.288, 16.802], [7.715, 7.04, 18.628], [2.929, 8.177, 24.584], [1.696, 7.212, 18.649], [4.867, 0.616, 20.465], [9.897, 7.003, 20.321], [6.43, 5.737, 24.532], [7.104, 0.62, 15.384], [6.429, 8.179, 24.59], [2.992, 8.572, 19.362], [6.435, 9.612, 23.062], [8.187, 0.522, 22.578], [1.034, 0.519, 20.47], [8.166, 5.966, 20.391], [6.428, 4.364, 23.059], [9.951, 1.855, 20.975], [9.927, 2.931, 24.586], [2.929, 0.488, 24.527], [8.181, 7.027, 24.16], [2.928, 2.929, 24.584], [2.922, 4.657, 20.808], [9.926, 9.812, 20.803], [1.182, 8.497, 22.762], [9.926, 5.738, 24.528], [2.932, 9.613, 23.059], [9.697, 10.373, 16.352], [2.825, 3.299, 16.93], [6.975, 6.569, 15.273], [2.956, 10.129, 20.918], [5.334, 9.061, 15.68], [5.081, 2.474, 15.137], [2.839, 10.224, 14.604], [9.52, 2.674, 16.126], [1.435, 1.065, 16.55], [0.766, 2.99, 13.226], [8.847, 10.109, 13.934], [8.331, 4.874, 16.541], [2.794, 5.991, 16.296], [9.89, 8.495, 18.139]]}, "structure_after_r2SCAN": {"cell_angstrom": [10.5, 10.5, 30.0], "elements": "O O Si O O O O Si Si O O Si O O O Si O O Si Si Si O O Si O O O Si O O Si Si O O O O O Si Si O O O Si Si O O Si O O Si O O O O O O O O O Si O Si Si O O O O Si Si O O Si O Hf O Hf O Hf Hf O O Hf Hf O O O O Hf O O O O O O O Hf O Hf O Hf O Hf O O Hf O O Hf O O O Hf O Hf O O O O O Hf O O O Hf O O O O Hf Hf O Hf Hf Hf O O O Hf O O O O O Hf O O O O Rb Rb O O Ba Rb Ba Ba Rb Ba", "tags": "01110100010100111001001000001100110001001010111011101010000110101111011111221112112122221122211211111212211122222222111112111212122112122221122211111111111111", "positions_angstrom": [[2.293, 9.936, 7.386], [7.842, 0.641, 10.193], [5.474, 8.206, 11.988], [2.732, 5.329, 10.982], [10.026, 10.475, 7.591], [8.3, 7.063, 13.005], [7.614, 9.796, 6.282], [3.198, 8.731, 6.792], [0.568, 2.601, 8.859], [3.498, 1.206, 12.558], [9.346, 1.275, 5.494], [3.068, 10.162, 13.003], [1.461, 1.271, 8.867], [9.196, 4.045, 5.626], [5.502, 2.85, 12.244], [6.408, 6.361, 9.956], [6.99, 8.914, 11.858], [6.15, 9.936, 8.438], [1.002, 10.329, 8.286], [6.681, 3.912, 11.851], [3.392, 6.002, 7.668], [3.493, 7.612, 7.945], [6.964, 4.757, 13.217], [0.441, 7.893, 5.992], [5.853, 1.203, 6.476], [0.282, 7.858, 7.633], [1.754, 5.787, 7.735], [6.083, 5.442, 6.934], [7.888, 6.979, 10.329], [5.218, 0.594, 10.758], [0.398, 6.431, 8.444], [9.341, 2.633, 6.415], [6.208, 4.934, 10.695], [3.656, 2.83, 10.46], [2.081, 8.043, 5.72], [0.166, 2.857, 7.317], [4.703, 9.292, 6.31], [2.972, 4.172, 9.887], [6.062, 10.117, 6.822], [10.09, 9.16, 5.41], [0.583, 5.455, 12.597], [6.029, 2.026, 8.937], [1.317, 6.101, 11.395], [9.2, 10.286, 6.186], [0.934, 9.437, 9.668], [1.478, 3.768, 9.444], [0.874, 8.963, 11.199], [9.614, 5.577, 7.848], [9.574, 1.15, 12.148], [4.471, 1.864, 11.451], [9.777, 2.412, 9.785], [6.267, 6.156, 8.377], [5.671, 7.125, 13.213], [4.55, 5.86, 6.467], [1.573, 10.004, 12.27], [10.116, 6.56, 5.48], [7.469, 5.895, 6.16], [5.995, 3.833, 6.938], [8.076, 2.392, 7.395], [6.354, 0.587, 9.598], [4.242, 9.153, 12.392], [9.087, 5.544, 6.271], [8.816, 1.765, 10.921], [3.85, 4.76, 8.638], [9.743, 8.651, 11.507], [1.759, 7.669, 11.564], [5.308, 7.404, 10.578], [8.299, 7.901, 11.596], [6.465, 2.39, 7.42], [7.933, 3.063, 11.388], [0.391, 6.332, 10.014], [7.018, 6.317, 13.745], [7.104, 4.533, 20.795], [9.074, 0.477, 20.28], [5.472, 0.438, 22.494], [8.964, 1.7, 24.072], [5.068, 2.144, 19.428], [1.953, 5.99, 20.285], [3.612, 3.455, 18.778], [7.21, 2.851, 24.501], [5.44, 4.625, 18.719], [7.178, 8.361, 19.185], [10.71, 4.286, 22.97], [10.715, 4.533, 20.913], [5.471, 5.688, 22.488], [10.717, 0.41, 24.447], [1.961, 0.444, 22.489], [5.466, 6.948, 24.07], [2.162, 2.037, 19.216], [7.197, 7.051, 20.707], [10.72, 8.101, 24.499], [8.967, 8.416, 22.686], [5.469, 8.415, 22.681], [7.264, 9.709, 20.842], [8.48, 9.859, 18.585], [5.465, 1.7, 24.072], [7.401, 1.693, 20.301], [5.422, 5.904, 20.379], [9.79, 1.559, 18.652], [6.956, 3.263, 19.125], [7.448, 2.71, 17.3], [1.962, 1.701, 24.071], [1.761, 4.532, 18.816], [1.961, 3.168, 22.68], [1.963, 6.951, 24.066], [3.73, 7.199, 20.801], [8.991, 4.22, 19.004], [10.811, 3.154, 19.47], [7.221, 0.41, 24.444], [5.464, 3.162, 22.678], [3.714, 5.658, 24.432], [10.717, 9.538, 22.973], [8.96, 5.694, 22.489], [3.713, 4.281, 22.967], [8.962, 3.167, 22.682], [1.956, 5.691, 22.486], [5.496, 9.765, 18.831], [2.286, 9.854, 18.697], [5.421, 7.294, 18.748], [8.881, 1.091, 16.795], [8.499, 6.95, 18.52], [3.714, 8.098, 24.498], [2.499, 7.111, 18.576], [5.654, 0.516, 20.388], [10.676, 6.917, 20.223], [7.215, 5.658, 24.446], [7.602, 0.385, 15.458], [7.214, 8.1, 24.503], [3.764, 8.496, 19.278], [7.22, 9.534, 22.975], [8.972, 0.443, 22.491], [1.808, 0.422, 20.383], [8.95, 5.879, 20.292], [7.213, 4.285, 22.972], [10.712, 1.767, 20.901], [10.712, 2.852, 24.499], [3.714, 0.409, 24.44], [8.966, 6.948, 24.074], [3.713, 2.85, 24.498], [3.701, 4.586, 20.729], [10.702, 9.722, 20.706], [1.966, 8.418, 22.676], [10.711, 5.66, 24.442], [3.717, 9.534, 22.973], [10.285, 10.215, 16.266], [3.597, 3.187, 16.889], [7.088, 6.346, 15.315], [3.737, 10.038, 20.827], [5.61, 9.126, 15.698], [5.675, 2.33, 15.13], [3.018, 10.118, 14.581], [10.02, 2.478, 15.935], [1.915, 1.112, 16.5], [0.903, 2.92, 13.1], [9.335, 9.944, 13.948], [8.885, 4.719, 16.406], [4.332, 5.85, 16.369], [10.694, 8.364, 18.028]]}, "run_times": ["melt and quench of 2 cells with the learned potential PET-MAD, 64 runs (158 atoms): 2,030 to 7,822 s each on 4 vCPUs (AMD EPYC, Intel Xeon).", "r²SCAN relaxation, 126 runs (158 atoms): 132 to 1,208 s each on 16 vCPUs (AMD EPYC, Intel Xeon).", "HSE06 single point, 4 runs (158 atoms): 403 to 913 s each on 16 vCPUs (AMD EPYC, Intel Xeon)."]}